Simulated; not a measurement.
{"formula": "TlPdRhF6", "space_group": "P312", "property": "band gap", "method": {"name": "HSE06, without phonons or spin–orbit coupling", "program": "dft", "known_error": "In our one test on a magnet of a 4d or 5d metal HSE06's gap was about 2 eV wider than the measured one, and in 44 magnetic insulators of 3d metals it missed by 0.7 eV on average."}, "notes": ["Whether the gap is direct is judged in the zone of the magnetic cell, which is twice as large as the crystal's primitive cell and folds its bands.", "Excitations within a partly filled d shell can absorb light far below this gap.", "Spin–orbit coupling, which is left out, may change this gap.", "The remaining notes are on the crystal's structure and ground state.", "r²SCAN can choose the wrong magnetic order, or give one to a crystal that really has none."], "values": {"band_gap_eV": 3.19, "gap_type": "direct", "least_direct_gap_eV": 3.19, "band_gap_with_spin_orbit_eV": null}, "structure": {"cell": {"a": 5.55, "c": 5.955}, "sites": [["Tl", "1a", 0, 0, 0], ["Pd", "1d", "1/3", "2/3", 0.5], ["Rh", "1f", "2/3", "1/3", 0.5], ["F", "6l", 0.3745, 0.0278, 0.6837]], "relaxed_in": "r²SCAN", "starting_structure": "a calculated one from the Alexandria database"}, "ground_state": {"method": "r²SCAN", "program": "dft", "energy_above_hull_meV_per_atom": 26, "band_gap_eV": 1.57, "band_gap_with_spin_orbit_eV": 1.49, "magnetic_order": "antiferromagnetic"}, "notes_on_the_results": {"notes": ["HSE06 with spin–orbit coupling isn't set up here for magnets. The change that the coupling makes in r²SCAN would leave a gap of 3.11 eV, but what it does to this partly filled shell there needn't hold in HSE06."]}, "run_times": {"this_property": ["HSE06 single point with band energies (18 atoms, 32 k-points, bands at 2 k-points, spin-polarised): 65 s on 16 vCPUs (AMD EPYC)."]}}